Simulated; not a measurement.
{"material": "amorphous SiO₂/largely crystalline HfO₂ with an oxide layer of 75% Zr and 25% P", "family": "dipole layers between amorphous silica and largely crystalline hafnia", "design": {"dopant": "P", "codopant": "Zr", "share": 75}, "added_cations_1e14_per_cm2": {"P": 1.81, "Zr": 5.44}, "method": "Learned potentials made this structure. NEP89 quenched the two films, and PET-MAD relaxed them, and then, with every mass set to 25 u, melted the middle of the stack at 5000 K, held it at 3200 K for 4.5 ps, cooled it to 1400 K in 9 ps and then to 100 K, and relaxed it. r²SCAN at 500 eV (PAW, Γ point, dipole correction) then relaxed it for up to 12 steps, towards 0.12 eV/Å. Atoms tagged 0 stayed where the potentials put them, and those tagged 2 moved as one body. The undoped stacks' and crystalline oxides' values were calculated beforehand in the DFT code, with the same PAW files. A threshold shift is the vacuum step of a blank, which is the same stack with a layer of HfO₂, less this stack's. In trials with P alone, no chain of bonds joined the silica to the hafnia in 3 of 16 cells. The shift of such a cell is that of two separate faces with the oxide between them, and not of a bonded gate stack.", "check_against_measurements": "This method missed its check: for six elements, differences between mean shifts were 0.32 V off, where 0.25 was allowed and predicting no change gives 0.44. That supports a large change's direction, and not its size. The other quantities are unchecked. No measured shift was compared for P. No measured shift was compared for Zr.", "limits": "There is no silicon channel, gate metal or fixed charge, and the layer was put at the interface by hand. The potentials have no explicit long-range electrostatics. PET-MAD's energies favour large dipoles more than r²SCAN's do, so it probably exaggerates differences between layers. The slab's free faces can set its gap. The melt's height is fixed by an assumed volume for each oxide, which the added thickness mostly repeats.", "note": "This is one small glass. Its step scatters from glass to glass by 0.6 to 1.2 V, depending on the layer, so only the mean of many is a prediction. A state's shares are as the DFT code divides it among the atoms, and another division would give other shares.", "zero_of_the_shifts": "The blank only adds HfO₂ to HfO₂, which should shift nothing, yet its vacuum step lies 0.26 ± 0.05 V from that of the stack with no layer, for an unknown cause. So the zero of these shifts is unsure by about that much, and those from the blank were mostly more negative than the measured ones. This layer's mean shift is negative from the blank and positive from the stack with no layer, so the calculation doesn't show which way it moves a threshold.", "threshold_shift_of_all_cells_V": {"mean": -0.114, "standard_error": 0.075, "cells": 125, "mean_from_the_stack_with_no_layer": 0.138}, "r2SCAN": {"vacuum_step_hafnia_less_silica_eV": -2.064, "slab_gap_eV": 4.462, "highest_filled_state_shares": {"O": 0.95, "Si": 0.0, "Hf": 0.04, "Zr": 0.0, "P": 0.0}, "lowest_empty_state_shares": {"O": 0.38, "Si": 0.0, "Hf": 0.56, "Zr": 0.06, "P": 0.0}, "threshold_shift_V": 0.472, "largest_force_left_eV_per_angstrom": 0.115, "dopants": {"P": {"effective_coordination_number": 3.99, "oxygen_bond_angstrom": 1.534, "share_of_its_oxygens_on_Si": 0.12, "share_of_its_oxygens_on_Hf": 0.62}, "Zr": {"effective_coordination_number": 4.2, "oxygen_bond_angstrom": 2.011, "share_of_its_oxygens_on_Si": 0.36, "share_of_its_oxygens_on_Hf": 0.36}}, "Si_O_Si_bridges": 43, "oxygens_on_one_Si": 10, "O_O_bonds": 0}, "structure_from_the_learned_potentials": {"cell_angstrom": [10.5, 10.5, 29.0], "elements": "O O O Si O Si O Si O O O Si Si O Si O Si O O Si O O O Si Si O O O Si Si O Si O Si O Si O Si O Si O O Si O Si O O O O Si O O O O O O O O O O Si O Si O Si O O O O O Si O O O O O Hf O Hf Hf Hf Hf O O O O Hf O O Hf O O Hf O O Hf O O Hf O O O Hf O O O O Hf O Hf Hf O O O Hf O Hf O Hf O Hf O O Hf O O O O O O O O O O Hf Hf O Hf O Hf O O Hf O O O Zr O O O O Zr O O P O O Zr Zr Zr O O P O Zr O O O O", "tags": "0001011001011100000101101101110001101010100110110100101011000011010100011111211122112121222222122211211121212212221112121112222121121121221221121111111111111111111111111", "positions_angstrom": [[5.747, 2.725, 7.345], [1.735, 3.892, 5.376], [0.318, 4.396, 7.523], [6.265, 3.066, 8.837], [6.294, 5.914, 7.205], [5.268, 2.246, 10.827], [1.229, 3.968, 9.879], [0.259, 4.372, 5.896], [9.318, 0.576, 5.115], [9.204, 2.108, 15.519], [5.131, 6.697, 5.109], [9.789, 7.39, 10.533], [0.633, 5.142, 8.944], [1.517, 0.609, 10.748], [8.843, 1.992, 5.775], [10.344, 5.91, 5.492], [7.461, 5.685, 8.307], [9.013, 8.357, 5.755], [1.593, 8.544, 7.479], [6.863, 7.967, 10.194], [6.5, 4.325, 5.154], [5.86, 8.91, 9.295], [8.464, 8.284, 10.159], [5.953, 2.95, 5.756], [1.763, 7.9, 8.963], [6.289, 8.16, 11.702], [3.918, 0.04, 8.342], [10.441, 2.527, 11.643], [1.191, 3.564, 11.449], [4.361, 8.979, 8.667], [9.634, 3.344, 5.285], [9.035, 6.769, 5.957], [1.346, 0.962, 8.147], [2.768, 1.126, 11.629], [8.056, 2.829, 18.197], [6.416, 5.857, 5.576], [0.556, 8.262, 9.978], [2.049, 9.017, 5.996], [6.586, 1.823, 9.893], [10.226, 0.905, 8.178], [6.885, 6.435, 9.627], [4.352, 7.884, 7.448], [3.193, 3.701, 6.104], [1.759, 6.294, 8.727], [5.645, 2.031, 13.858], [0.735, 9.336, 5.139], [3.16, 8.418, 9.63], [6.976, 2.769, 14.364], [9.304, 1.963, 7.344], [8.409, 3.294, 14.827], [8.743, 6.346, 7.529], [9.842, 10.011, 7.451], [2.53, 2.725, 11.876], [4.4, 3.028, 5.191], [9.915, 5.909, 9.77], [3.531, 5.275, 6.586], [4.985, 3.524, 9.805], [4.199, 1.014, 10.885], [7.236, 1.981, 5.44], [2.794, 10.474, 6.104], [9.833, 9.723, 5.851], [7.792, 6.409, 5.001], [10.456, 0.993, 11.089], [10.009, 0.058, 12.333], [3.943, 6.858, 6.212], [9.676, 0.888, 9.693], [7.516, 4.09, 8.624], [1.05, 4.851, 12.363], [2.828, 7.73, 5.398], [3.059, 2.506, 7.227], [2.815, 0.906, 7.456], [7.149, 8.116, 14.6], [2.252, 2.926, 20.25], [3.87, 5.147, 18.045], [1.306, 6.056, 14.895], [0.693, 8.707, 14.704], [0.49, 5.624, 23.568], [5.974, 8.043, 20.338], [7.503, 6.437, 19.917], [0.555, 1.738, 19.911], [2.241, 8.288, 22.464], [7.488, 5.625, 23.568], [0.561, 2.712, 18.101], [5.959, 3.36, 17.154], [7.49, 6.877, 21.985], [5.752, 2.333, 20.2], [9.239, 8.288, 22.466], [8.057, 4.313, 16.119], [7.487, 4.153, 22.181], [5.736, 3.037, 22.47], [0.488, 9.403, 22.181], [9.237, 4.477, 23.996], [7.49, 0.372, 23.574], [7.487, 1.626, 21.993], [3.867, 10.396, 15.805], [0.489, 0.372, 23.575], [5.743, 9.725, 23.996], [2.239, 4.475, 23.998], [2.003, 4.203, 18.248], [2.496, 3.738, 16.217], [7.492, 9.406, 22.177], [3.953, 7.868, 18.763], [4.028, 6.263, 19.921], [9.107, 4.296, 13.81], [5.734, 1.669, 23.947], [7.473, 7.83, 18.039], [2.237, 6.917, 23.936], [0.454, 6.699, 19.78], [5.739, 6.92, 23.938], [3.988, 5.624, 23.566], [2.864, 1.624, 16.203], [3.985, 4.151, 22.178], [9.237, 9.724, 23.999], [9.24, 1.667, 23.947], [10.295, 1.112, 16.83], [4.287, 10.389, 18.835], [5.684, 8.982, 18.627], [2.236, 1.665, 23.949], [9.007, 9.227, 18.526], [5.736, 4.479, 23.992], [3.84, 1.592, 19.812], [2.139, 5.471, 19.98], [9.693, 0.571, 18.971], [2.237, 3.034, 22.473], [0.488, 6.876, 21.983], [3.989, 6.877, 21.983], [2.241, 9.722, 23.994], [5.787, 5.428, 20.197], [9.241, 6.918, 23.94], [7.217, 10.347, 19.055], [2.088, 0.352, 20.03], [0.488, 1.624, 21.991], [2.007, 8.122, 20.36], [1.666, 0.31, 17.412], [9.237, 3.037, 22.472], [2.366, 9.283, 18.73], [3.986, 1.626, 21.991], [5.742, 8.288, 22.464], [9.174, 8.152, 20.279], [3.991, 0.372, 23.574], [3.993, 9.404, 22.18], [9.272, 2.646, 20.456], [7.608, 1.67, 19.846], [0.489, 4.152, 22.181], [7.29, 5.328, 18.054], [9.349, 9.884, 16.679], [7.328, 6.842, 16.087], [9.832, 7.136, 12.126], [9.293, 5.607, 19.952], [5.297, 8.549, 16.612], [1.12, 1.26, 15.173], [5.894, 8.968, 13.439], [2.741, 8.292, 16.569], [0.844, 5.808, 17.818], [7.336, 3.931, 17.45], [0.44, 8.314, 18.292], [4.167, 8.354, 14.41], [10.353, 5.835, 13.562], [0.889, 10.32, 13.759], [0.669, 7.292, 16.215], [3.494, 2.373, 18.005], [4.456, 2.468, 14.938], [3.975, 8.865, 15.846], [5.68, 5.781, 15.613], [4.462, 4.391, 16.277], [9.294, 6.716, 15.617], [5.446, 2.677, 12.37], [2.697, 0.235, 12.984], [5.879, 0.43, 13.685]]}, "structure_after_r2SCAN": {"cell_angstrom": [10.5, 10.5, 29.0], "elements": "O O O Si O Si O Si O O O Si Si O Si O Si O O Si O O O Si Si O O O Si Si O Si O Si O Si O Si O Si O O Si O Si O O O O Si O O O O O O O O O O Si O Si O Si O O O O O Si O O O O O Hf O Hf Hf Hf Hf O O O O Hf O O Hf O O Hf O O Hf O O Hf O O O Hf O O O O Hf O Hf Hf O O O Hf O Hf O Hf O Hf O O Hf O O O O O O O O O O Hf Hf O Hf O Hf O O Hf O O O Zr O O O O Zr O O P O O Zr Zr Zr O O P O Zr O O O O", "tags": "0001011001011100000101101101110001101010100110110100101011000011010100011111211122112121222222122211211121212212221112121112222121121121221221121111111111111111111111111", "positions_angstrom": [[5.747, 2.725, 7.345], [1.735, 3.892, 5.376], [0.318, 4.396, 7.523], [6.299, 3.045, 8.823], [6.294, 5.914, 7.205], [5.429, 2.226, 10.84], [1.358, 3.964, 9.825], [0.259, 4.372, 5.896], [9.318, 0.576, 5.115], [9.55, 2.021, 15.461], [5.131, 6.697, 5.109], [9.851, 7.362, 10.529], [0.696, 5.134, 8.929], [1.69, 0.617, 10.733], [8.843, 1.992, 5.775], [10.344, 5.91, 5.492], [7.461, 5.685, 8.307], [9.013, 8.357, 5.755], [1.593, 8.544, 7.479], [6.911, 7.964, 10.16], [6.5, 4.325, 5.154], [5.898, 8.903, 9.267], [8.519, 8.245, 10.148], [5.953, 2.95, 5.756], [1.802, 7.898, 8.954], [6.374, 8.155, 11.677], [3.918, 0.04, 8.342], [10.65, 2.546, 11.64], [1.389, 3.585, 11.397], [4.384, 8.983, 8.66], [9.634, 3.344, 5.285], [9.035, 6.769, 5.957], [1.346, 0.962, 8.147], [2.938, 1.134, 11.62], [8.485, 2.903, 18.226], [6.416, 5.857, 5.576], [0.599, 8.252, 9.974], [2.049, 9.017, 5.996], [6.696, 1.804, 9.849], [10.226, 0.905, 8.178], [6.899, 6.424, 9.632], [4.352, 7.884, 7.448], [3.193, 3.701, 6.104], [1.805, 6.296, 8.703], [5.983, 2.08, 13.837], [0.735, 9.336, 5.139], [3.194, 8.415, 9.629], [7.345, 2.795, 14.293], [9.304, 1.963, 7.344], [8.782, 3.256, 14.811], [8.743, 6.346, 7.529], [9.842, 10.011, 7.451], [2.731, 2.744, 11.811], [4.4, 3.028, 5.191], [9.979, 5.878, 9.776], [3.531, 5.275, 6.586], [5.056, 3.486, 9.834], [4.393, 0.972, 10.936], [7.236, 1.981, 5.44], [2.794, 10.474, 6.104], [9.833, 9.723, 5.851], [7.792, 6.409, 5.001], [10.63, 1.01, 11.088], [10.196, 0.096, 12.351], [3.943, 6.858, 6.212], [9.775, 0.902, 9.731], [7.516, 4.09, 8.624], [1.294, 4.901, 12.288], [2.828, 7.73, 5.398], [3.059, 2.506, 7.227], [2.815, 0.906, 7.456], [7.49, 8.219, 14.543], [2.694, 2.973, 20.27], [4.293, 5.205, 18.049], [1.613, 6.136, 14.856], [1.042, 8.784, 14.702], [0.936, 5.653, 23.582], [6.438, 8.111, 20.357], [7.938, 6.497, 19.912], [1.003, 1.798, 19.929], [2.687, 8.318, 22.478], [7.934, 5.654, 23.582], [0.988, 2.775, 18.109], [6.38, 3.434, 17.177], [7.936, 6.906, 21.999], [6.191, 2.386, 20.218], [9.685, 8.317, 22.48], [8.497, 4.271, 16.106], [7.933, 4.182, 22.195], [6.182, 3.066, 22.484], [0.934, 9.432, 22.195], [9.683, 4.506, 24.01], [7.936, 0.402, 23.588], [7.933, 1.656, 22.007], [4.296, 10.455, 15.86], [0.935, 0.401, 23.589], [6.19, 9.754, 24.01], [2.685, 4.504, 24.012], [2.413, 4.282, 18.233], [2.914, 3.816, 16.228], [7.938, 9.435, 22.191], [4.4, 7.926, 18.8], [4.448, 6.301, 19.918], [9.513, 4.262, 13.821], [6.18, 1.698, 23.961], [7.895, 7.917, 18.051], [2.683, 6.946, 23.95], [0.882, 6.759, 19.784], [6.185, 6.949, 23.952], [4.434, 5.654, 23.58], [3.264, 1.677, 16.219], [4.431, 4.181, 22.192], [9.683, 9.753, 24.013], [9.686, 1.696, 23.961], [10.694, 1.19, 16.874], [4.724, 10.451, 18.842], [6.122, 9.05, 18.658], [2.682, 1.694, 23.963], [9.44, 9.297, 18.552], [6.182, 4.508, 24.006], [4.281, 1.652, 19.809], [2.557, 5.517, 19.982], [10.118, 0.636, 19.009], [2.683, 3.064, 22.487], [0.934, 6.905, 21.997], [4.435, 6.906, 21.997], [2.687, 9.752, 24.008], [6.221, 5.49, 20.18], [9.687, 6.947, 23.954], [7.648, 10.416, 19.083], [2.528, 0.406, 20.038], [0.935, 1.654, 22.005], [2.446, 8.163, 20.372], [2.067, 0.368, 17.439], [9.683, 3.066, 22.486], [2.793, 9.337, 18.743], [4.432, 1.655, 22.005], [6.188, 8.318, 22.478], [9.626, 8.199, 20.292], [4.437, 0.401, 23.588], [4.439, 9.434, 22.194], [9.723, 2.699, 20.476], [8.054, 1.736, 19.858], [0.935, 4.181, 22.195], [7.762, 5.4, 18.025], [9.793, 9.933, 16.71], [7.663, 7.007, 16.078], [9.928, 7.121, 12.126], [9.726, 5.667, 19.96], [5.712, 8.591, 16.633], [1.505, 1.36, 15.238], [6.18, 9.027, 13.406], [3.143, 8.361, 16.607], [1.263, 5.884, 17.809], [7.77, 3.994, 17.443], [0.866, 8.375, 18.305], [4.52, 8.404, 14.45], [10.641, 5.866, 13.534], [1.065, 10.441, 13.813], [1.028, 7.361, 16.195], [3.909, 2.429, 18.01], [4.845, 2.525, 14.957], [4.376, 8.926, 15.884], [6.103, 5.841, 15.618], [4.884, 4.439, 16.273], [9.621, 6.809, 15.646], [5.696, 2.698, 12.358], [2.854, 0.294, 13.006], [6.179, 0.48, 13.666]]}, "run_times": ["melt and quench of 2 cells with the learned potential PET-MAD, 64 runs (169 atoms): 2,249 to 5,240 s each on 4 vCPUs (AMD EPYC, Intel Xeon).", "r²SCAN relaxation, 126 runs (169 atoms): 118 to 813 s each on 16 vCPUs (AMD EPYC, Intel Xeon).", "HSE06 single point, 3 runs (169 atoms): 500 to 731 s each on 16 vCPUs (AMD EPYC)."]}